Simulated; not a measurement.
{"formula": "YWN3", "space_group": "R3c", "property": "piezoelectric response", "method": {"name": "r²SCAN, from the Berry phases and stresses of strained cells, the Born charges and the vibrations at Γ, at 0 K", "program": "dft", "known_error": "In our tests of r²SCAN on three crystals like wurtzite, d₃₃ was 2 to 20% from the measured one, and a soft crystal's coefficients, or those whose electrons' and atoms' parts largely cancel, can be much further off."}, "notes": ["The coefficients are the independent ones of one domain, in Voigt's notation, with x along a and y in the plane of a and b. e is for a held strain, and d for a free crystal. Both change sign in the inverted crystal.", "The values leave out spin–orbit coupling.", "The remaining notes are on the crystal's structure and ground state.", "The gap in r²SCAN is typically 20 to 30% too narrow, by our tests.", "With spin–orbit coupling a gap in r²SCAN is usually too narrow, so it needn't be nearer the real one than the gap without."], "caution": "The crystal's structure or ground state is in some doubt; see the notes after the results.", "values": {"largest_longitudinal_e_C_per_m2": null, "largest_longitudinal_d_pC_per_N": null, "largest_shear_d_pC_per_N": null, "size_of_hydrostatic_d_pC_per_N": null, "largest_longitudinal_g_mV_m_per_N": null, "largest_thickness_coupling_k2_percent": null, "largest_shear_thickness_coupling_k2_percent": null, "largest_clamped_film_e31f_C_per_m2": null, "largest_harvesting_figure_GPa": null, "e_C_per_m2": null, "d_pC_per_N": null}, "structure": {"cell": {"a": 5.544, "c": 13.78}, "sites": [["Y", "6a", 0, 0, 0], ["W", "6a", 0, 0, 0.2412], ["N", "18b", 0.0857, 0.3364, 0.3018]], "relaxed_in": "r²SCAN", "starting_structure": "a calculated one from the Materials Project"}, "ground_state": {"method": "r²SCAN", "program": "dft", "energy_above_hull_meV_per_atom": 46, "magnetic_order": "none"}, "notes_on_the_results": {"notes": ["No reliable coefficients were found. With the atoms free, the lowest eigenvalue of the elastic constants, which counts a shear's constant twice, is −3.9 GPa. That rests on the vibration at 282 cm⁻¹, a small error in which would change it greatly, so the calculation can't tell whether the crystal is mechanically stable. The lowest eigenvalue belongs to a strain in the proportions ε₁ = −0.2, ε₂ = 0.2, ε₄ = 1, with x along a and y in the plane of a and b. What the strained cells gave in r²SCAN follows. Those numbers are for a cell that is held in this shape, and don't count as results. Elastic constants, with the atoms free and no field: C₁₁ = 387, C₁₂ = 182, C₁₃ = 101, C₃₃ = 212, C₄₄ = 24.0 and C₁₄ = 52.0 GPa. Piezoelectric stress coefficients, with x along a and y in the plane of a and b: e₁₅ = 7.64, e₂₂ = 3.00, e₃₁ = 1.54 and e₃₃ = 4.89 C/m².", "The remaining notes are on the crystal's structure and ground state.", "The crystal lies 46 meV per atom above another structure of this formula, one from our own calculations in space group Pnma."]}, "run_times": {"this_property": ["r²SCAN DFPT Γ-point phonons, permittivity and Born charges with their ground state (10 atoms, 5×5×5 k-mesh, further k-points of its own for the field's response): 46 s on 16 vCPUs (Intel Xeon).", "r²SCAN single point with Berry-phase polarisation, 5 runs (10 atoms, 6×6×6 k-mesh): 13 to 22 s each on 4 vCPUs (Intel Xeon), summing to 97 s.", "Together these used 19 vCPU-minutes."]}}